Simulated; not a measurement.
{"formula": "HoCuPb", "space_group": "P6_3mc", "property": "plasma frequency and Fermi velocity", "method": {"name": "r²SCAN", "program": "Our DFT code and BoltzTraP2 26.3.1", "known_error": "In our tests on 28 metals, its plasma frequencies missed the measured ones by 13% in the median and were mostly too high, most of all in the magnets Fe and FeSn, at 1.7 and 2.6 times the measured."}, "notes": ["BoltzTraP2 interpolated the bands from 308 irreducible k-points. The sums over the Fermi surface are at 300 K, without spin–orbit coupling. The plasma frequency is Drude's, unscreened. All electrons are taken to have one mean free path λ, which isn't calculated. Correlations that make electrons heavier are left out.", "The remaining notes are on the crystal's structure and ground state.", "A real form can lie above another if it is made at high pressure or temperature. DFT can also misrank two forms, as r²SCAN puts rutile above anatase, and hcp Co above bcc.", "Ho is calculated as trivalent, with its 4f electrons held in the core, so their moment and levels are left out. Its PAW file is pslibrary's, regenerated with an added f projector that was set by agreement with VASP.", "The ground state's values with spin–orbit coupling are our DFT code's without it, plus the changes that VASP finds in r²SCAN, since our DFT code can't add it with our PAW files that hold 4f electrons in the core."], "structure": {"cell": {"a": 4.555, "c": 7.335}, "sites": [["Ho", "2a", 0, 0, 0], ["Cu", "2b", "1/3", "2/3", 0.1677], ["Pb", "2b", "1/3", "2/3", 0.7696]], "relaxed_in": "r²SCAN", "starting_structure": "a calculated one from the Materials Project"}, "values": {"plasma_frequency_eV": 2.08, "rms_fermi_velocity_1e5_m_per_s": 5.54, "resistivity_times_mean_free_path_1e-16_ohm_m2": 70.3, "lowest_plasma_frequency_eV": 1.4, "highest_plasma_frequency_eV": 2.34, "resistivity_times_mean_free_path_along_best_axis_1e-16_ohm_m2": 57.4, "resistivity_times_mean_free_path_along_worst_axis_1e-16_ohm_m2": 127}, "ground_state": {"method": "r²SCAN", "program": "our DFT code", "energy_above_hull_meV_per_atom": 28, "magnetic_order_without_4f_moments": "none"}, "notes_on_the_results": {"notes": ["The plasma frequency is 2.34 eV in the ab plane and 1.40 along c, with a root mean square of 2.08. On their own k-mesh, these sums have 0.12 states per eV and atom at the Fermi level.", "The resistivity times λ is 57.4 × 10⁻¹⁶ Ω m² in the ab plane and 127 along c, with a harmonic mean of 70.3.", "The remaining notes are on the crystal's structure and ground state.", "The crystal lies 28 meV per atom above another structure of this formula, one built by analogy with a form of HoAuPb, in space group F-43m."]}, "run_times": {"this_property": ["Our DFT code, r²SCAN single point with band energies, 2 runs (6 atoms, 486 k-points): 18 s (bands at 56 k-points) and 23 s (bands at 135 k-points) on 4 vCPUs (AMD EPYC).", "Our DFT code, r²SCAN single point with band energies, 3 runs (6 atoms, 486 k-points): from 11 s (bands at 308 k-points) to 17 s (bands at 320 k-points) on 16 vCPUs (AMD EPYC), summing to 43 s.", "BoltzTraP2, band interpolation and Boltzmann transport, 3 runs (6 atoms, 4 bands): from 4 s (56 irreducible k-points) to 4 s (308 irreducible k-points) on 4 vCPUs (Intel Xeon), summing to 12 s.", "Together these used 15 vCPU-minutes."]}}